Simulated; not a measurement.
{"formula": "Ba2Cu2As3", "space_group": "Cmcm", "property": "Bader charges", "method": {"name": "r²SCAN+rVV10, with Bader's analysis of the density", "program": "our DFT code", "known_error": "In our tests on over 100 crystals, our DFT code's and VASP's mean charges of an element differed by 0.01 e in the median, and by about 0.3 e at most, in perchlorates, where our DFT code's match a calculation with all the electrons."}, "notes": ["Sites are numbered by element in the order of the structure's list, and are given only where an element's atoms differ by 0.05 e or more.", "A Bader charge is not an oxidation state: in a salt it's usually smaller, and in an alloy it also counts how the atoms share the space.", "Our own script averages the atoms' charges, and gives any maximum of the density on a bond between two like atoms of a non-metal or metalloid to those atoms.", "Electrons between the atoms, as in an electride, count as an atom's unless the density has a maximum there."], "values": {"mean_charges_e": {"Ba": 1.32, "Cu": 0.0, "As": -0.88}, "charges_of_unlike_sites_e": {"As1": -0.99, "As2": -0.83}, "mean_basin_volumes_Å3": {"Ba": 26.6, "Cu": 17.0, "As": 28.8}}, "structure": {"cell": {"a": 4.159, "b": 22.147, "c": 7.532}, "sites": [["Ba", "4c", 0, 0.0356, 0.25], ["Ba", "4c", 0, 0.8135, 0.25], ["Cu", "8f", 0, 0.3392, 0.5947], ["As", "4c", 0, 0.1938, 0.25], ["As", "8f", 0, 0.4223, 0.0922]], "relaxed_in": "r²SCAN+rVV10", "starting_structure": "a calculated one from the Alexandria database"}, "ground_state": {"method": "r²SCAN+rVV10", "program": "our DFT code", "energy_above_hull_meV_per_atom": 84, "magnetic_order": "none"}, "run_times": {"this_property": ["Our DFT code, r²SCAN+rVV10 single point with Bader charges (14 atoms, 288 k-points): 29 s on 16 vCPUs (Intel Xeon)."]}}